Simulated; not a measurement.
{"formula": "BeSe", "space_group": "P6_3mc", "property": "point defect", "of": {"defect": "Ga on Be's site"}, "method": {"name": "HSE06 supercell at one k-point, with the atoms held where r²SCAN left them after a search in PBEsol, and corrected for its size", "program": "VASP 6.6.1, with our DFT code for the band gap and the permittivities, and pydefect 0.10.1 for the correction"}, "notes": ["Charges from +1 to −1 were calculated, in a supercell of 56 atoms whose images lie 9.6 Å apart. There, at one mean-value k-point, away from Γ, VASP relaxed twelve defect structures with PBEsol, and then, with r²SCAN, the best at each charge that the defect held. A relaxation stops, often at its first step in the second functional, once it is predicted to gain under 4 meV more in the first or 8 meV in the second, and that gain is counted. One that runs out of steps may have up to 50 meV left. The size correction (after Kumagai and Oba) uses a static permittivity of 7.3 to 7.7 by axis.", "Only the nearest neighbours are listed, so longer bonds may be left out.", "The remaining notes are on the crystal's structure and ground state.", "The gap in r²SCAN is typically 20 to 30% too narrow, by our tests."], "caution": "Some of these results are doubtful; see the notes after them.", "values": {"host_band_gap_eV": 4.12, "stable_charges": [1, 0, -1], "transition_levels": [{"charges": "+1/0", "above_valence_band_eV": 2.92, "below_conduction_band_eV": 1.2}, {"charges": "0/-1", "above_valence_band_eV": 2.95, "below_conduction_band_eV": 1.17}]}, "structure": {"cell": {"a": 3.64, "c": 6.004}, "sites": [["Be", "2b", "1/3", "2/3", 0], ["Se", "2b", "1/3", "2/3", 0.3738]], "relaxed_in": "r²SCAN", "starting_structure": "a calculated one from the Alexandria database"}, "ground_state": {"method": "r²SCAN", "program": "our DFT code", "energy_above_hull_meV_per_atom": 7, "magnetic_order": "none"}, "notes_on_the_results": {"notes": ["VASP then ran HSE06 on three of the defect's structures and on the perfect cell, with the atoms held. Those are the states that were stable in r²SCAN or might become so, and the hybrid hasn't tested any other charge. The valence-band top is the perfect cell's highest level, moved by r²SCAN's step from its k-point to the true top, and the gap of 4.1 eV is HSE06's by our DFT code.", "As the Fermi level rises through the gap, the defect's charge goes from +1 to 0, then −1. (+1/0) lies 2.92 eV above the valence-band top and 1.20 eV below the conduction-band bottom. (0/−1) lies 2.95 eV above the valence-band top and 1.17 eV below the conduction-band bottom.", "Counting from the valence-band top, the study from r²SCAN's energies, in the same gap, has (+1/0) at 2.91 eV; (0/−1) at 2.99 eV.", "At a charge of +1, it has 4 Se at 2.36 Å, where Be had 4 Se at 2.24 Å. At a charge of 0, with one unpaired electron and 42% of the atoms' spin on one Ga, it has 4 Se at 2.52 Å, where Be had 4 Se at 2.24 Å. At a charge of −1, it has 3 Se at 2.48 to 2.54 Å and 2 Be at 2.59 to 2.62 Å, where Be had 4 Se at 2.24 Å (of which 1 Se is now 3.64 Å away), and lies 1.5 Å off the site.", "The charge 0 is stable by only 0.02 eV, which is within this method's error, so it may not be stable at all. HSE06 often makes so wide a gap too narrow, by a few tenths of an eV or, in the widest, by over 2 eV, so levels may lie further from one edge or both than is given, and one just inside the true gap may be missed.", "The remaining notes are on the crystal's structure and ground state.", "The crystal lies 7 meV per atom above another structure of this formula, one from the Materials Project in space group F-43m."], "on_the_method": {"known_error": "Twenty donors' levels were 0.13 eV from measured ones on average, but the eight deeper than 0.1 eV were 0.3 off and the worst 1.2."}}, "run_times": {"this_property": ["Our DFT code, r²SCAN single point (4 atoms, 196 k-points): 4 s on 4 vCPUs (Intel Xeon).", "Our DFT code, HSE06 single point with band energies (4 atoms, 75 k-points, bands at 4 k-points): 7 s on 16 vCPUs (AMD EPYC).", "Our DFT code, r²SCAN single point with band energies (4 atoms, 320 k-points, bands at 4 k-points): 4 s on 4 vCPUs (Intel Xeon).", "Our DFT code, r²SCAN DFPT Γ-point phonons, permittivity and Born charges with their ground state (4 atoms, 196 k-points, further k-points of its own for the field's response): 19 s on 4 vCPUs (AMD EPYC).", "pydefect, finite-size charge corrections, 13 runs: 1 to 2 s each on 4 vCPUs, summing to 25 s.", "Its runs, timed or not, include those on the perfect crystal, and the semilocal search for the defect's structures."]}}